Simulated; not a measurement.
{"formula": "Zr2Fe3Sn", "space_group": "P6_3/mmc", "property": "magnetic ground state among collinear orders", "method": {"name": "r²SCAN", "program": "dft", "known_error": "On metals of V to Ni other than oxides and halides in our tests, it told rightly whether a magnet has a net moment or is an antiferromagnet in 82 of 96, made strong magnets' net moments 14% too large on average, and gave moments to 13 of 22 that have no magnetic order. Its competing phases and elements may have used any of our builds. Put on one zero, their energies agreed within 0.13 meV per atom in nine of ten, but about one magnetic run in fifty ended in another state."}, "notes": ["The moments are spins alone, and a site's is that within a sphere whose radius is about 0.4 of its atom's shortest bond.", "The values with spin–orbit coupling rest on a further run, with no atom moved and the spins started along c. All the others leave it out.", "The polarisation is averaged over about 0.1 eV.", "Moments that are too large can reverse the polarisation's sign, as they do in iron.", "r²SCAN puts the magnetic metals Cr, Fe and Co too low in energy beside many of their compounds, so one that has been made can seem unstable, most of all where that element is among its competing phases.", "In our tests r²SCAN made most magnetic metals' net moments too large, a few by over half. A weak moment can be several times too large, and even a large one may not be real."], "caution": "Some of these results are doubtful; see the notes after them.", "structure": {"cell": {"a": 5.156, "c": 8.599}, "sites": [["Zr", "4f", "1/3", "2/3", 0.0674], ["Fe", "6h", 0.8233, 0.6466, 0.25], ["Sn", "2a", 0, 0, 0]], "relaxed_in": "r²SCAN", "starting_structure": "a guess, made by putting other elements into another crystal's structure, and relaxing or resizing it with learned potentials"}, "values": {"magnetic_order": "ferrimagnetic", "kind_of_order_is_decided_in_this_method": true, "net_moment_μB_per_formula_unit": 4.76, "magnetisation_T": 0.56, "site_moments_μB": {"Zr": -0.72, "Fe": 2.49}, "spin_polarisation_at_fermi_level_percent": 4, "with_spin_orbit": {"sizes_of_spin_moments_μB": {"Zr": 0.72, "Fe": 2.48}, "net_spin_moment_μB_per_formula_unit": 4.75}, "without_it_on_the_same_k_points": {"sizes_of_spin_moments_μB": {"Zr": 0.72, "Fe": 2.49}, "net_spin_moment_μB_per_formula_unit": 4.75}, "list_of_orders": [{"order": "parallel spins on Fe with Zr opposed", "energy_meV_per_magnetic_atom": 0}, {"order": "spins opposed in none of the Fe–Fe pairs at 2.42 Å, none at 2.73 Å and half at 4.58 Å", "energy_meV_per_magnetic_atom": 9.8}, {"order": "spins opposed in none of the Fe–Fe pairs at 2.42 Å, none at 2.73 Å and all at 4.58 Å", "energy_meV_per_magnetic_atom": 11.6}, {"order": "spins opposed in none of the Fe–Fe pairs at 2.42 Å, 2/3 at 2.73 Å and 1/3 at 4.58 Å", "energy_meV_per_magnetic_atom": 103}]}, "ground_state": {"method": "r²SCAN", "program": "dft", "energy_above_hull_meV_per_atom": 75}, "notes_on_the_results": {"notes": ["By their coarse meshes of k-points, the list's energies can be several meV off.", "This is the lowest state found from 13 collinear starts. The list's distances and energies, per Fe, are from rougher runs with fewer k-points, on the structure relaxed from parallel spins. With the two compared states relaxed and with the full k-points, the best other state whose large spins aren't parallel (spins opposed in none of the pairs at 2.42 Å, none at 2.73 Å and all at 4.58 Å) lies 4.1 meV per Fe higher. The list leaves out further states, from +171 up.", "The best other state, which lay at +11.6 meV per Fe in the rougher runs, has relaxed into a structure that differs from the ground state's by a strain of up to 1.6%. A start with parallel spins that is relaxed from there reaches no clearly lower form."]}}